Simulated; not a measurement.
{"formula": "Tl2S", "space_group": "R3", "property": "relaxed structure and formation energy", "method": {"name": "r²SCAN+rVV10", "program": "our DFT code", "known_error": "On layered crystals in our tests, it missed measured formation enthalpies by 0.08 eV per atom and volumes by 1.9% on average. Its competing phases and elements may have used any of our builds. Put on one zero, their energies agreed within 0.13 meV per atom in nine of ten, but about one magnetic run in fifty ended in another state."}, "notes": ["The values with spin–orbit coupling rest on a further run, with no atom moved. All the others leave it out. In our tests on six compounds, our DFT code and VASP differed by 0.01 eV per atom on average in the coupling's effect on the formation energy.", "The hull is built from a list of measured and predicted phases of these elements, in the same method. Most of those were relaxed by a learned potential and then loosely by DFT, which in a few left the potential's cell as it was.", "Without spin–orbit coupling, which lowers free atoms of Tl, Pb, Bi and Po, the cohesive energy is too high.", "A label such as Tl1 counts that element's sites, in the structure's order.", "The formation energy is relative to hcp Tl and orthorhombic S₈.", "Without spin–orbit coupling, a narrow gap in r²SCAN+rVV10 of a compound of Sb, Te, Hg or Tl can be too wide as well as too narrow.", "With spin–orbit coupling a gap in r²SCAN+rVV10 is usually too narrow, so it needn't be nearer the real one than the gap without."], "caution": "Some of these results are doubtful; see the notes after them.", "values": {"formation_energy_eV_per_atom": -0.419, "energy_above_hull_meV_per_atom": 0, "cohesive_energy_eV_per_atom": 3.01, "band_gap_eV": 1.16, "gap_is_direct": false, "least_direct_gap_eV": 1.29, "density_g_per_cm3": 8.46, "volume_Å3_per_atom": 28.85, "magnetic_order": "none", "formation_energy_with_spin_orbit_eV_per_atom": -0.349, "band_gap_with_spin_orbit_eV": 1.04, "least_direct_gap_with_spin_orbit_eV": 1.13, "dimensions_of_bonding": 2, "is_polar": true, "nearest_neighbours_Å": {"Tl–S": 2.83}, "neighbours": {"Tl1 and Tl5": "3 S at 2.83 to 2.98 Å and 6 Tl at 3.52 to 3.81 Å", "Tl2 and Tl4": "3 S at 2.85 to 3.03 Å and 4 Tl at 3.48 to 3.65 Å", "Tl3": "3 S (1 at 2.86, 1 at 2.88 and 1 at 3.08 Å) and 5 Tl at 3.52 to 3.64 Å", "Tl6": "3 S (1 at 2.84, 1 at 2.92 and 1 at 2.97 Å) and 3 Tl (1 at 3.58 and 2 at 3.64 Å)", "S1, S2, S3, S4 and S5": "6 Tl at 2.83 to 3.08 Å [STl₆ octahedron, angles 71 to 110°]"}, "lowest_mixture_of_other_formulas": [{"formula": "Tl5S3", "space_group": "P4/n", "share_of_atoms": 0.889, "formation_energy_eV_per_atom": -0.376, "structure_is_by_analogy": true}, {"formula": "Tl", "share_of_atoms": 0.111}], "energy_above_that_mixture_meV_per_atom": -85}, "measured": ["Measured at an unlisted temperature: a = 12.150 Å and c = 18.190 Å (Giester et al., Journal of Solid State Chemistry, 2002; COD 9012277). The relaxed volume is 0.5% larger. In the measured cell, the relaxed fractional coordinates put every atom within 0.05 Å of its measured place.", "The measured hardness is 0.23 GPa, a Vickers hardness, under a 50 g load, on natural grains (quoted by the Handbook of Mineralogy).", "The measured melting point is 725 K, by differential thermal analysis (quoted by Dickson and Radtke, American Mineralogist, 1978).", "Measured: band gap 1.12 eV (anti-CdI2-type superstructure, optical absorption).", "Measured on Tl2S (R-3): cohesive energy 2.52 eV per atom (heats of formation).", "Measured: density 8.39 g/cm³ (carlinite).", "Measured on Tl2S (R-3): formation enthalpy -22.7 kcal/mol (298 K).", "Measured on Tl2S (anti-CdI2 type): formation enthalpy -97 kJ/mol.", "Measured on Tl2S (R-3): formation enthalpy -97.1 kJ/mol, or -0.335 eV/atom (298 K).", "Measured: volume 28.91 Å³/atom (diffraction).", "Measured: volume 28.71 Å³/atom (diffraction)."], "structure": {"cell": {"a": 12.185, "c": 18.175}, "sites": [["Tl", "9b", 0.0758, 0.8754, 0], ["Tl", "9b", 0.0918, 0.5611, 0.9788], ["Tl", "9b", 0.0926, 0.5666, 0.3093], ["Tl", "9b", 0.197, 0.4231, 0.8488], ["Tl", "9b", 0.202, 0.0775, 0.8268], ["Tl", "9b", 0.2041, 0.0809, 0.4933], ["S", "3a", 0, 0, 0.1147], ["S", "3a", 0, 0, 0.3818], ["S", "3a", 0, 0, 0.7142], ["S", "9b", 0.0021, 0.6601, 0.1021], ["S", "9b", 0.0074, 0.3413, 0.7239]], "relaxed_in": "r²SCAN+rVV10", "before_relaxation": {"source": "a measured one from the Crystallography Open Database", "space_group": "R3", "cell": {"a": 12.15, "c": 18.19}, "sites": [["Tl", "9b", 0.0773, 0.8743, 0], ["Tl", "9b", 0.0935, 0.562, 0.9812], ["Tl", "9b", 0.0948, 0.5679, 0.3122], ["Tl", "9b", 0.1986, 0.426, 0.8494], ["Tl", "9b", 0.2045, 0.0791, 0.8298], ["Tl", "9b", 0.2066, 0.0821, 0.496], ["S", "3a", 0, 0, 0.1146], ["S", "3a", 0, 0, 0.3859], ["S", "3a", 0, 0, 0.7187], ["S", "9b", 0.0025, 0.663, 0.105], ["S", "9b", 0.0099, 0.3425, 0.7248]]}}, "notes_on_the_results": {"notes": ["DFT reaches this structure both by itself and after a learned potential has taken the relaxation's first steps. No distortion of lower symmetry was looked for, except any that an order of spins or orbitals brings, so the crystal may be unstable against one.", "Through its 3 S, each Tl shares edges with 3 Tl, and corners with 9 Tl (Tl–S–Tl 71 to 170°).", "The strongest bonds, judged by their lengths, form layers, and the shortest contact between those is Tl–Tl at 3.48 Å.", "Another structure of this formula, one from the Materials Project in space group P3, lies 1 meV per atom above the crystal, which counts as a tie, and has nearly the same volume.", "No moments survive from a start with parallel spins.", "The band gap is indirect, from Γ to a point near k = (0.15, 0.26, 0.78). The least direct gap lies at a point near k = (0.12, 0.16, 0.35). Here k is in the reciprocal axes of the conventional cell.", "Its band edges weren't searched for again with spin–orbit coupling, so its gap with that may be too wide."]}, "run_times": {"relaxation_and_ground_state": ["The learned potential PET-MAD, first guess at the structure, which DFT may not use (27 atoms): 13 s on 4 vCPUs (AMD EPYC).", "Our DFT code, r²SCAN+rVV10 single point, 3 runs (27 atoms, 3×3×3 k-mesh): from 9 s to 12 s (spin-polarised) on 16 vCPUs (AMD EPYC), summing to 33 s.", "Our DFT code, r²SCAN+rVV10 relaxation, 3 runs (27 atoms): from 13 s (3×3×3 k-mesh, 4 steps) to 30 s (3×3×3 k-mesh, 8 steps) on 16 vCPUs (AMD EPYC), summing to 60 s.", "Our DFT code, r²SCAN+rVV10 single point with band energies, 4 runs (27 atoms, 3×3×3 k-mesh): from 14 s (bands at 19 k-points) to 38 s (bands at 57 k-points) on 16 vCPUs (AMD EPYC), summing to 1.7 min.", "Our DFT code, r²SCAN+rVV10+SOC single point with band energies (27 atoms, 3×3×3 k-mesh, bands at 10 k-points): 38 s on 16 vCPUs (AMD EPYC).", "Together these used 64 vCPU-minutes."]}}